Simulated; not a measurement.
{"formula": "Mg15Mn", "space_group": "P-6m2", "property": "magnetic ground state among collinear orders", "method": {"name": "r²SCAN", "program": "dft", "known_error": "On metals of V to Ni other than oxides and halides in our tests, it told rightly whether a magnet has a net moment or is an antiferromagnet in 82 of 96, made strong magnets' net moments 14% too large on average, and gave moments to 13 of 22 that have no magnetic order. Its competing phases and elements may have used any of our builds. Put on one zero, their energies agreed within 0.13 meV per atom in nine of ten, but about one magnetic run in fifty ended in another state."}, "notes": ["The moments are spins alone, and a site's is that within a sphere whose radius is about 0.4 of its atom's shortest bond.", "A label such as Mg4 counts that element's sites, in the structure's order.", "Moments that are too large can reverse the polarisation's sign, as they do in iron.", "In our tests r²SCAN made most magnetic metals' net moments too large, a few by over half. A weak moment can be several times too large, and even a large one may not be real."], "caution": "Some of these results are doubtful; see the notes after them.", "structure": {"cell": {"a": 6.319, "c": 10.179}, "sites": [["Mg", "1a", 0, 0, 0], ["Mg", "2h", "1/3", "2/3", 0.2489], ["Mg", "3j", 0.5007, 0.4993, 0], ["Mg", "3k", 0.4997, 0.5003, 0.5], ["Mg", "6n", 0.8358, 0.1642, 0.2555], ["Mn", "1b", 0, 0, 0.5]], "relaxed_in": "r²SCAN", "starting_structure": "a calculated one from the Alexandria database"}, "values": {"magnetic_order": "ferromagnetic", "kind_of_order_is_decided_in_this_method": true, "net_moment_μB_per_formula_unit": 4.05, "magnetisation_T": 0.13, "site_moments_μB": {"Mg4": -0.05, "Mn": 4.3}, "spin_polarisation_at_fermi_level_percent": -7, "list_of_orders": [{"order": "parallel spins", "energy_meV_per_magnetic_atom": 0}, {"order": "spins opposed in none of the Mn–Mn pairs at 6.34 Å and half at 10.12 Å", "energy_meV_per_magnetic_atom": 17.7}, {"order": "spins opposed in 2/3 of the Mn–Mn pairs at 6.34 Å and none at 10.12 Å", "energy_meV_per_magnetic_atom": 29}, {"order": "spins opposed in none of the Mn–Mn pairs at 6.34 Å and all at 10.12 Å", "energy_meV_per_magnetic_atom": 34}]}, "ground_state": {"method": "r²SCAN", "program": "dft", "energy_above_hull_meV_per_atom": 22}, "notes_on_the_results": {"notes": ["By their coarse meshes of k-points, the list's energies can be several meV off.", "The polarisation is averaged over about 0.1 eV, and is negative since it favours the minority spin.", "This is the lowest state found from five collinear starts. The list's distances and energies, per Mn, are from rougher runs with fewer k-points, on the structure relaxed from parallel spins. With the two compared states relaxed and with the full k-points, the best other state of short period (spins opposed in 2/3 of the pairs at 6.34 Å and none at 10.12 Å) lies 25 meV per Mn higher. An order that turns over less often, as with two layers up and two down, or unevenly, as with one spin in four, lies closer to parallel spins, at +20 meV per Mn with the full k-points, but isn't counted as the best other state. The list leaves out further states, from +56 up."]}}